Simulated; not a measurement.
{"formula": "Rb2Ag2GeSe4", "space_group": "Fddd", "property": "electric field gradients and quadrupole couplings", "method": {"name": "r²SCAN+rVV10", "program": "dft", "known_error": "In our tests on 74 crystals, 83 quadrupole couplings of various elements lay typically 10% from the measured ones, and within 25% four times in five, though small ones can be far off."}, "notes": ["The gradients are for atoms at rest. Vzz is the tensor's principal value of largest size. A coupling is the size of eQVzz/h, for the isotope's tabulated quadrupole moment Q (Stone, IAEA, INDC(NDS)-0833, 2021).", "The remaining notes are on the crystal's structure and ground state.", "r²SCAN+rVV10 puts Cu's and Ag's filled d levels too high, so such a compound's gap is typically 0.6 to 1.1 eV too narrow, and can close."], "structure": {"origin_choice": 2, "cell": {"a": 6.597, "b": 13.865, "c": 22.554}, "sites": [["Rb", "16g", 0.125, 0.125, 0.3106], ["Ag", "16g", 0.125, 0.125, 0.5549], ["Ge", "8a", 0.125, 0.125, 0.125], ["Se", "32h", 0.0713, 0.2694, 0.4355]], "relaxed_in": "r²SCAN+rVV10", "starting_structure": "a calculated one from the Open Quantum Materials Database"}, "values": {"sites": {"Rb": {"Vzz_1e21_V_per_m2": -3.89, "asymmetry": 0.38, "Vzz_axis": "along c", "isotope": "87Rb", "quadrupole_coupling_size_MHz": 12.5, "highest_NQR_line_MHz": 6.42}, "Ag": {"Vzz_1e21_V_per_m2": -19.5, "asymmetry": 0.31}, "Ge": {"Vzz_1e21_V_per_m2": -0.95, "asymmetry": 0.45, "isotope": "73Ge", "quadrupole_coupling_size_MHz": 4.52, "highest_NQR_line_MHz": 0.742}, "Se": {"Vzz_1e21_V_per_m2": 30.6, "asymmetry": 0.77}}}, "ground_state": {"method": "r²SCAN+rVV10", "program": "dft", "energy_above_hull_meV_per_atom": 0, "magnetic_order": "none"}, "run_times": {"this_property": ["r²SCAN+rVV10 single point with electric field gradients (18 atoms, 81 k-points): 18 s on 16 vCPUs (Intel Xeon)."]}}